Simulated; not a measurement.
{"formula": "VS2", "space_group": "C2/m", "property": "magnetocrystalline anisotropy and orbital moments", "method": {"name": "r²SCAN with spin–orbit coupling, in the projected form, by second variation, summed by tetrahedra", "program": "dft", "known_error": "On 20 ferromagnetic metals in our tests, given their measured structures and orders, it had the measured easy direction for 16 and the anisotropy constant within a factor of two for 10, but another order can reverse its sign. r²SCAN has no unique form for spins that can tilt. On 60 random magnets with small cells, in the DFT code but with smearing, older PAW data and coarser k-meshes, the spin–orbit part in its multicollinear form, which we trust less, differed from the projected form's by a median of 21%, and had the other sign for 6. In the projected form, second variation came within 10% of self-consistent runs for 56 of the 58 of those that had both."}, "notes": ["An element's sites are numbered as they come in the structure.", "The remaining notes are on the crystal's structure and ground state.", "r²SCAN+rVV10 can give a metal moments that are too large, or that the real one lacks, and can choose the wrong order."], "caution": "Some of these results are doubtful; see the notes after them.", "structure": {"cell": {"a": 12.029, "b": 3.243, "c": 5.632, "beta": 99}, "sites": [["V", "4i", 0.2498, 0, 0.2434], ["S", "4i", 0.1282, 0, 0.8761], ["S", "4i", 0.3685, 0, 0.6226]], "relaxed_in": "r²SCAN+rVV10", "starting_structure": "a calculated one from the Materials Project"}, "values": {"anisotropy_constant_MJ_per_m3": 0.0062, "anisotropy_energy_meV_per_magnetic_atom": 0.0021, "hard_axis": "[1 0 0.31]", "direction_is_clear_of_the_k_point_error": false, "spin_magnetisation_T": 0.21, "orbital_moments_μB": {"spins along b": {"V": -0.018, "S1": 0.002, "S2": 0.002}, "spins along [0 0 1]": {"V": -0.018, "S1": 0.002, "S2": 0.002}}}, "ground_state": {"method": "r²SCAN+rVV10", "program": "dft", "energy_above_hull_meV_per_atom": 34, "magnetic_order": "ferromagnetic", "kind_of_order_is_decided_in_this_method": false}, "notes_on_the_results": {"notes": ["Spin–orbit coupling is added to the collinear state by second variation. In r²SCAN the spin moments within atomic spheres are V 1.03, S1 −0.10, S2 −0.10 μB.", "The easiest direction comes out as b. Spins along [0 0 1] cost 0.0021 meV per magnetic atom more, and along [1 0 0.31], the hardest, 0.1091. The barrier between the first two is K = 0.0062 MJ/m³, to within about 0.0097 from the k-points and how they are summed. K is too near its error, so which direction is easier isn't settled.", "In meV per magnetic atom, the energy along [0 0 1] less that along b is made of +0.0016 from spin–orbit coupling in second variation with smearing, +0.0004 from removing the smearing and +0.0000 from the dipolar fields between the atoms (without a sample's shape). Half the change in each element's spin–orbit energy is V +0.0011, S +0.0005. That splits what two elements cause together equally between them, and would add up to the first part if second order were exact.", "Orbital moments are means over a site's atoms, projected on orthogonalised (Löwdin) atomic orbitals, in second variation, and positive where parallel to the atom's spin.", "The anisotropy field 2|K|/M would be 0.072 T and the hardness 0.41, but no field, magnetic hardness or energy product is given as a value, since K's sign isn't settled.", "The dipolar part is summed over the spin density of the run without spin–orbit coupling. It leaves out each atom's field on itself, taking an atom to be all the points that lie nearest to it.", "In its projected form, r²SCAN sees the spin density only along the direction that is being tested, so a tilt of the spins away from that direction has no exchange field.", "The finest k-mesh has 1,800 points. The directions' energies are summed on it by tetrahedra, which have no smearing but converge more slowly with the k-mesh. The density, the spin and orbital moments and the elements' shares have a Gaussian smearing of 0.1 eV. The PAW data and the cutoff, of 429 eV, are the defaults of the DFT code.", "The anisotropy is for 0 K, and includes the dipolar energy. We haven't tested the orbital moments against measurements. The anisotropy belongs to the distorted crystal, and can be quite different in space group R-3m, with which the relaxation began.", "The remaining notes are on the crystal's structure and ground state.", "The crystal's relaxation began in space group R-3m with 3 atoms in the primitive cell, and didn't keep that symmetry.", "Another structure of this formula, one from the Materials Project in space group P6_3/mmc, lies 20 meV per atom below the crystal.", "The ground state's bands, in r²SCAN+rVV10, touch or overlap only slightly, and that functional can close a real gap."]}, "run_times": {"this_property": ["r²SCAN single point (12 atoms, 225 k-points, spin-polarised): 13 s on 8 vCPUs (Intel Xeon).", "NumPy and SciPy, dipolar sum over the spin density: 3 s on 8 vCPUs (Intel Xeon).", "r²SCAN single point with force-theorem magnetic anisotropy, continued from the converged state (12 atoms, 225 k-points, 1,800-point k-mesh for the non-self-consistent bands, spin-polarised): 4.0 min on 8 vCPUs (Intel Xeon).", "Together these used 34 vCPU-minutes."]}}